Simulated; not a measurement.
{"material": "amorphous Zr₅₉Si₃₁La₁₀ oxide", "family": "amorphous high-κ oxides", "design": {"base": "Zr", "second": "La", "second_percent": 10, "third": "Si", "third_percent": 31, "fourth": null, "fourth_percent": 0, "nitrogen": 0}, "nominal_atomic_percent": {"La": 3.39, "O": 66.1, "Si": 10.51, "Zr": 20.0}, "method": "One cell of this glass, which learned potentials quenched from the melt and DFT then relaxed. One cell's values scatter about the glass's. Springs kept the hot anions from pairing. So fast a quench leaves more disorder than a real glass has, and the composition may really crystallise or unmix. VASP then calculated the cells in r²SCAN+rVV10 at one k-point, without spin. A cell counts as relaxed if no force is over 0.15 eV/Å. A learned potential proposes how the ions follow a strain or a field, and directions in which it slides are pinned. That can leave one cell's modulus a fifth too high. The moduli are Voigt's averages, an upper bound. Neighbours are counted within 1.32 times the cation's usual distance to its three nearest anions, and their means are over the cations. The mean bond length averages each kind of bond's median. The formation energy is from the elements' crystals and molecules, whose runs had their own cutoff and k-meshes, with no correction. The electrons' responses are plain r²SCAN's. The spectrum is of independent electrons on a finer mesh, with the empty bands raised by HSE06's shift. Tauc's line is fitted where α is 30,000 to 200,000 per cm, and no gap is given where it ends well below the cells' lowest transitions. The index is at 633 nm, from ε∞ in a finite field, with that spectrum's dispersion.", "check_against_measurements": {"summary": "Against measurements on dense films and bulk glasses of oxides and oxynitrides, this method's mean error, and its root-mean-square error in a change, were: density 1% low and 5% (45 cases); Young's modulus 18% low and 21% (29 cases); index 1% high and 3% (34 cases); dielectric constant κ 3% low and 37% (76 cases); Tauc gap 13% low and 23% (31 cases, and 1 with no value). Over amorphous materials of all sorts, they were 1% high and 2% for 50 bond lengths, and 1% high and 13% for 53 coordination numbers. No formation energy or thermal conductivity was compared.", "properties": {"density": {"bar": "met", "least_change_taken_as_resolved": "12%"}, "Young's modulus": {"bar": "missed, with an error in a change of 21% (23% among films), against a bar of 11% and 64% for predicting no change", "least_change_taken_as_resolved": "26%"}, "refractive index": {"bar": "missed, with an error in a change of 4.1% among films, against a bar of 3.5% and 19% for predicting no change", "least_change_taken_as_resolved": "7%"}, "dielectric constant κ": {"bar": "missed, with an error in a change of 37% (45% among films), against a bar of 15% and 90% for predicting no change", "least_change_taken_as_resolved": "57%"}, "Tauc gap": {"bar": "missed, with an error in a change of 23%, against a bar of 9% and 39% for predicting no change", "least_change_taken_as_resolved": "26%"}, "mean bond length": {"bar": "missed, with an error in a change of 2.7% among films, against a bar of 2% and 22% for predicting no change", "least_change_taken_as_resolved": "4%"}, "mean coordination number": {"bar": "missed, with an error in a change of 13% (15% among films), against a bar of 10% and 69% for predicting no change", "least_change_taken_as_resolved": "17%"}}}, "known_limit": "In the comparison with measurements, five of nine films with much La or Zr had a calculated κ of 1.6 to 1.8 times the measured one, though two of LaLuO₃ had a third too little. So a rise in κ that comes from adding either may not be real.", "atoms_in_the_cell": {"La": 2, "O": 65, "Si": 11, "Zr": 20}, "density_g_per_cm3": 4.522, "youngs_modulus_gpa": 107.207, "mean_coordination": 5.758, "mean_bond_length_angstrom": 2.061, "formation_energy_ev_per_atom": -3.414, "static_dielectric_constant": 15.762, "refractive_index": 1.96, "tauc_gap_ev": 5.403, "bulk_modulus_gpa": 93.791, "shear_modulus_gpa": 40.934, "electronic_dielectric_constant": 3.734, "hse06_gap_between_levels_at_gamma_ev": 5.528, "failures": [], "structure_from_the_learned_potential": {"cubic_cell_side_angstrom": 10.832, "positions_angstrom": {"La": [[0.802, 3.963, 4.226], [7.695, 0.306, 0.111]], "O": [[4.34, 5.227, 7.865], [4.479, 7.894, 8.989], [7.459, 2.291, 9.778], [7.748, 10.802, 2.648], [7.365, 4.321, 1.165], [2.565, 6.582, 10.563], [9.518, 10.17, 4.94], [6.263, 10.159, 5.057], [10.195, 8.741, 2.935], [0.215, 8.537, 6.016], [5.501, 9.054, 2.784], [3.608, 0.149, 2.933], [2.143, 1.92, 8.732], [4.694, 1.73, 8.755], [1.477, 8.901, 0.447], [5.622, 4.052, 2.996], [0.312, 0.202, 10.037], [0.693, 0.12, 1.819], [8.963, 7.716, 7.861], [5.357, 7.616, 6.636], [2.959, 4.262, 9.8], [3.287, 2.095, 6.228], [4.209, 5.319, 1.106], [3.111, 0.706, 10.825], [10.533, 6.125, 5.418], [1.783, 1.835, 3.756], [3.466, 9.613, 5.529], [5.904, 1.424, 1.463], [6.948, 0.063, 8.016], [0.332, 6.517, 0.837], [10.106, 5.134, 8.149], [6.587, 5.826, 5.051], [9.682, 9.558, 0.602], [1.324, 3.966, 6.991], [2.118, 5.297, 2.792], [9.641, 3.856, 10.74], [7.093, 8.707, 9.509], [7.963, 1.479, 6.193], [8.611, 6.611, 10.379], [9.353, 1.638, 1.371], [0.441, 7.681, 9.261], [2.137, 7.144, 7.246], [3.4, 3.066, 1.518], [6.817, 6.276, 8.719], [0.841, 3.077, 1.355], [10.263, 2.443, 8.23], [3.634, 4.183, 4.785], [5.188, 10.296, 10.076], [9.817, 10.459, 7.427], [1.085, 0.266, 6.142], [3.162, 10.236, 8.368], [5.287, 7.772, 0.393], [9.658, 4.052, 2.642], [7.566, 8.436, 1.331], [4.045, 7.106, 4.306], [9.802, 1.73, 4.174], [7.49, 3.997, 7.838], [5.762, 4.341, 10.091], [8.816, 6.55, 3.031], [9.822, 3.497, 5.961], [4.897, 1.668, 4.441], [6.112, 6.621, 2.701], [5.477, 3.327, 6.516], [7.696, 3.343, 4.436], [7.881, 8.209, 5.392]], "Si": [[5.501, 8.732, 9.89], [9.994, 3.148, 1.314], [6.132, 7.945, 1.783], [10.659, 10.084, 6.103], [8.784, 2.474, 5.19], [1.21, 7.432, 10.624], [4.433, 2.912, 5.344], [7.987, 7.383, 9.071], [10.567, 3.794, 7.409], [3.887, 0.412, 9.435], [0.387, 10.083, 0.47]], "Zr": [[6.166, 5.375, 6.943], [3.115, 3.412, 7.965], [4.133, 5.502, 3.253], [7.767, 10.163, 6.377], [9.673, 0.122, 2.928], [5.84, 7.897, 4.73], [5.751, 0.245, 3.172], [0.595, 0.879, 8.269], [2.141, 4.693, 0.867], [3.52, 8.477, 7.167], [7.939, 4.45, 9.892], [2.904, 0.558, 4.888], [2.429, 1.342, 1.773], [9.624, 7.695, 4.581], [6.647, 2.058, 7.95], [5.45, 3.403, 1.089], [9.407, 7.558, 1.37], [4.408, 5.871, 9.835], [0.135, 6.891, 7.424], [7.58, 4.835, 3.137]]}}, "structure_relaxed_by_dft": {"cubic_cell_side_angstrom": 10.822, "positions_angstrom": {"La": [[0.83, 3.971, 4.238], [7.665, 0.297, 0.05]], "O": [[4.327, 5.253, 7.863], [4.39, 7.907, 8.981], [7.502, 2.306, 9.75], [7.733, 10.772, 2.606], [7.333, 4.339, 1.162], [2.518, 6.527, 10.472], [9.481, 10.172, 4.928], [6.276, 10.203, 5.055], [10.156, 8.735, 2.928], [0.169, 8.492, 5.983], [5.479, 9.073, 2.777], [3.618, 0.152, 2.954], [2.382, 1.761, 8.793], [4.749, 1.757, 8.707], [1.469, 8.832, 0.491], [5.626, 4.042, 3.011], [0.405, 0.138, 10.013], [0.702, 0.104, 1.831], [8.862, 7.675, 7.846], [5.325, 7.612, 6.657], [3.001, 4.2, 9.808], [3.334, 2.053, 6.222], [4.208, 5.346, 1.092], [3.105, 0.696, 0.059], [10.443, 6.08, 5.417], [1.795, 1.833, 3.792], [3.595, 9.575, 5.528], [5.905, 1.43, 1.43], [7.008, 0.095, 8.046], [0.303, 6.469, 0.804], [10.211, 5.061, 8.168], [6.515, 5.87, 5.022], [9.672, 9.565, 0.591], [1.457, 3.887, 7.033], [2.118, 5.305, 2.768], [9.626, 3.881, 10.733], [7.006, 8.732, 9.506], [7.981, 1.494, 6.207], [8.572, 6.626, 10.357], [9.353, 1.63, 1.345], [0.388, 7.716, 9.244], [2.065, 7.1, 7.21], [3.395, 3.094, 1.556], [6.694, 6.295, 8.785], [0.839, 3.068, 1.353], [10.507, 2.339, 8.301], [3.596, 4.17, 4.769], [5.072, 10.353, 9.95], [9.876, 10.435, 7.421], [1.135, 0.181, 6.059], [2.984, 10.234, 8.338], [5.212, 7.834, 0.389], [9.627, 4.042, 2.637], [7.535, 8.431, 1.299], [4.003, 7.1, 4.313], [9.764, 1.736, 4.151], [7.493, 4.063, 7.83], [5.731, 4.284, 10.066], [8.775, 6.555, 2.994], [9.939, 3.395, 6.036], [4.945, 1.706, 4.404], [6.067, 6.632, 2.673], [5.446, 3.37, 6.518], [7.756, 3.469, 4.565], [7.829, 8.211, 5.389]], "Si": [[5.393, 8.796, 9.861], [9.982, 3.147, 1.307], [6.096, 7.961, 1.768], [10.648, 10.054, 6.057], [8.822, 2.495, 5.228], [1.179, 7.4, 10.587], [4.436, 2.917, 5.319], [7.888, 7.397, 9.08], [10.703, 3.7, 7.471], [3.701, 0.559, 9.356], [0.41, 10.047, 0.485]], "Zr": [[6.151, 5.42, 6.922], [3.253, 3.41, 7.98], [4.128, 5.502, 3.248], [7.768, 10.164, 6.383], [9.649, 0.134, 2.903], [5.761, 7.956, 4.74], [5.765, 0.266, 3.155], [0.795, 0.715, 8.241], [2.118, 4.701, 0.845], [3.458, 8.44, 7.166], [7.911, 4.461, 9.911], [2.94, 0.529, 4.888], [2.423, 1.359, 1.802], [9.564, 7.668, 4.568], [6.681, 2.094, 7.934], [5.426, 3.396, 1.088], [9.383, 7.567, 1.348], [4.43, 5.884, 9.849], [0.069, 6.864, 7.42], [7.569, 4.845, 3.144]]}}, "run_times": ["melt and quench on the learned potential PET-MAD-S 1.6 (with VASP's single points, to correct its pressure), 6 runs (98 to 103 atoms): 5,881 to 10,558 s each on 4 vCPUs (AMD EPYC).", "r²SCAN+rVV10 relaxation in VASP, 6 runs (98 to 103 atoms): 426 to 1,078 s each on 16 vCPUs (AMD EPYC).", "r²SCAN response to a field in VASP, 4 runs (98 to 103 atoms): 1,697 to 3,085 s each on 16 vCPUs (AMD EPYC).", "r²SCAN+rVV10 force constants in VASP, 4 runs (98 to 103 atoms): 647 to 1,164 s each on 16 vCPUs (AMD EPYC).", "r²SCAN+rVV10 elastic constants in VASP, 6 runs (98 to 103 atoms): 601 to 1,430 s each on 16 vCPUs (AMD EPYC, Intel Xeon).", "HSE06 levels in VASP, 4 runs (98 to 103 atoms): 223 to 343 s each on 16 vCPUs (AMD EPYC).", "r²SCAN optical spectrum in VASP, 4 runs (98 to 103 atoms): 633 to 920 s each on 16 vCPUs (AMD EPYC, Intel Xeon)."]}